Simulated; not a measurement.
{"formula": "V2WRu", "space_group": "P4/mmm", "property": "electric field gradients and quadrupole couplings", "method": {"name": "r²SCAN", "program": "dft", "known_error": "In our tests on 74 crystals, 83 quadrupole couplings of various elements lay typically 10% from the measured ones, and within 25% four times in five, though small ones can be far off."}, "notes": ["The gradients are for atoms at rest. Vzz is the tensor's principal value of largest size. A coupling is the size of eQVzz/h, for the isotope's tabulated quadrupole moment Q (Stone, IAEA, INDC(NDS)-0833, 2021).", "Spin–orbit coupling is left out, which can move the gradients at and beside W. In our tests it moved some heavy elements' by next to nothing, and Bi's in Bi₂Se₃ by over half.", "We haven't compared a gradient at W with measurement, so the known error doesn't cover it."], "caution": "Some of these results are doubtful; see the notes after them.", "structure": {"cell": {"a": 3.024, "c": 6.08}, "sites": [["V", "2g", 0, 0, 0.2506], ["W", "1c", 0.5, 0.5, 0], ["Ru", "1d", 0.5, 0.5, 0.5]], "relaxed_in": "r²SCAN", "starting_structure": "a calculated one from the Alexandria database"}, "values": {"sites": {"V": {"Vzz_1e21_V_per_m2": 0.01}, "W": {"Vzz_1e21_V_per_m2": 13.3, "asymmetry": 0.0}, "Ru": {"Vzz_1e21_V_per_m2": -4.43, "asymmetry": 0.0, "isotope": "101Ru", "quadrupole_coupling_size_MHz": 49.3, "highest_NQR_line_MHz": 14.8}}}, "ground_state": {"method": "r²SCAN", "program": "dft", "energy_above_hull_meV_per_atom": 22, "magnetic_order": "none"}, "notes_on_the_results": {"notes": ["At V, a coarser mesh of k-points changes the gradient by 65%.", "By Löwdin's projections, V's d orbitals hold 3.87 electrons, and dxy + dx²−y² − (dxz + dyz)/2 − dz² is 0.00, with z along the axis of Vzz. These counts move charge from anions to cations, so they compare only between sites with like neighbours, and to about 0.03 electron. A positive imbalance makes Vzz more positive, but uneven p orbitals, which aren't counted, often outweigh it.", "At W and Ru, a coarser mesh of k-points may change the gradient by up to a quarter, or by 0.04 × 10²¹ V/m² where it is small.", "At V the asymmetry comes out as 0.00, with Vzz along c, and 51V's coupling and highest NQR line as 0.016 and 0.003 MHz. Only Vzz is given as a value, and it shows only that the gradient is near zero, since in a metal so small a one may be mostly the k-mesh's noise."]}, "run_times": {"this_property": ["r²SCAN single point with electric field gradients (4 atoms, 17,576 k-points): 19 s on 16 vCPUs (Intel Xeon).", "r²SCAN single point with electric field gradients (4 atoms, 7,056 k-points): 39 s on 4 vCPUs (Intel Xeon).", "r²SCAN single point (4 atoms, 3,872 k-points): 26 s on 4 vCPUs (Intel Xeon).", "Together these used 9.4 vCPU-minutes."]}}